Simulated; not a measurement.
{"formula": "Mn4TiS8", "space_group": "R-3m", "property": "electric field gradients and quadrupole couplings", "method": {"name": "r²SCAN", "program": "dft", "known_error": "In our tests on 74 crystals, none a known magnet or with a U, 83 quadrupole couplings lay typically 10% from the measured ones, but small ones can be far off, and in four salts with nearly degenerate d orbitals Fe's Mössbauer splittings were mostly 1.6 to 3 times too large."}, "notes": ["The gradients are for atoms at rest. Vzz is the tensor's principal value of largest size. A coupling is the size of eQVzz/h, for the isotope's tabulated quadrupole moment Q (Stone, IAEA, INDC(NDS)-0833, 2021). A site's number counts its element's sites in the structure's order.", "The gradients are those of the magnetic state, whose order, uneven filling of the orbitals or slight distortion can give a site a gradient or an asymmetry that the structure's symmetry forbids. Where it makes a site's atoms differ, the largest is given. An NQR line leaves out the hyperfine field of that order, which would split it.", "The remaining notes are on the crystal's structure and ground state.", "Without a U, r²SCAN can turn an insulating sulfide or selenide with moments into a metal, as r²SCAN did GaV₄S₈ in our tests, though most such metals had no gap in HSE06 either.", "r²SCAN can give a metal moments that are too large, or that the real one lacks, and can choose the wrong order."], "caution": "Some of these results are doubtful; see the notes after them.", "values": {"sites": {"Mn1": {"Vzz_1e21_V_per_m2": -0.28, "asymmetry": 0.0, "Vzz_axis": "along c", "isotope": "55Mn", "quadrupole_coupling_size_MHz": 2.23, "highest_NQR_line_MHz": 0.669}, "Mn2": {"Vzz_1e21_V_per_m2": -2.92, "asymmetry": 0.15, "Vzz_axis": "towards a neighbouring S", "isotope": "55Mn", "quadrupole_coupling_size_MHz": 23.3, "highest_NQR_line_MHz": 6.97}, "Ti": {"Vzz_1e21_V_per_m2": -1.65, "asymmetry": 0.0, "isotope": "49Ti", "quadrupole_coupling_size_MHz": 9.86, "highest_NQR_line_MHz": 2.11}, "S1": {"Vzz_1e21_V_per_m2": -2.36, "asymmetry": 0.0, "isotope": "33S", "quadrupole_coupling_size_MHz": 3.96, "highest_NQR_line_MHz": 1.98}, "S2": {"Vzz_1e21_V_per_m2": -3.17, "asymmetry": 0.48, "isotope": "33S", "quadrupole_coupling_size_MHz": 5.32, "highest_NQR_line_MHz": 2.76}}}, "structure": {"cell": {"a": 6.988, "c": 17.176}, "sites": [["Mn", "3a", 0, 0, 0], ["Mn", "9e", 0.5, 0, 0], ["Ti", "3b", 0, 0, 0.5], ["S", "6c", 0, 0, 0.2582], ["S", "18h", 0.1601, 0.8399, 0.5858]], "relaxed_in": "r²SCAN", "starting_structure": "a calculated one from the Alexandria database"}, "ground_state": {"method": "r²SCAN", "program": "dft", "energy_above_hull_meV_per_atom": 71, "magnetic_order": "ferrimagnetic", "kind_of_order_is_decided_in_this_method": false}, "notes_on_the_results": {"notes": ["By Löwdin's projections, Mn1's d orbitals hold 5.36 electrons, and dxy + dx²−y² − (dxz + dyz)/2 − dz² is −0.01, with z along the axis of Vzz; Mn2's d orbitals hold 5.36 electrons, and dxy + dx²−y² − (dxz + dyz)/2 − dz² is −0.05, with z along the axis of Vzz. These counts move charge from anions to cations, so they compare only between sites with like neighbours, and to about 0.03 electron. A positive imbalance makes Vzz more positive, but uneven p orbitals, which aren't counted, often outweigh it.", "At Ti, S1 and S2, a coarser mesh of k-points may change the gradient by up to a quarter, or by 0.04 × 10²¹ V/m² where it is small.", "The remaining notes are on the crystal's structure and ground state.", "The magnetic order is undecided, since the lowest states are too close to rank with confidence.", "The Mn and Ti ions lie on a symmetry axis and, by a rough count from the net moment, may have their d level partly filled, and only parallel spins, which gained nothing by it, were started from a Jahn–Teller distortion that alternates from ion to ion. So r²SCAN could have missed a gap that needs such a distortion, or an order of the orbitals or charges."]}, "run_times": {"this_property": ["r²SCAN single point with electric field gradients, 2 runs (13 atoms, spin-polarised): 27 s (7×7×7 k-mesh) and 42 s (9×9×9 k-mesh) on 16 vCPUs (AMD EPYC).", "r²SCAN single point (13 atoms, 7×7×7 k-mesh, spin-polarised): 39 s on 16 vCPUs (Intel Xeon).", "Together these used 29 vCPU-minutes."]}}